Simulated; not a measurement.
{"formula": "BaLa5S8", "space_group": "I-4", "property": "relaxed structure and formation energy", "method": {"name": "r²SCAN", "program": "dft", "known_error": "On compounds other than oxides and halides in our tests, it missed measured formation enthalpies by 0.06 eV per atom and volumes by 1.6% on average. Its competing phases and elements may have used any of our builds. Put on one zero, their energies agreed within 0.13 meV per atom in nine of ten, but about one magnetic run in fifty ended in another state."}, "notes": ["A learned potential took the relaxation's first steps, and DFT finished it. No distortion of lower symmetry was looked for, except any that an order of spins or orbitals brings, so the crystal may be unstable against one.", "The hull is built from a list of measured and predicted phases of these elements, in the same method. Most of those were relaxed by a learned potential and then loosely by DFT, which in a few left the potential's cell as it was.", "The states at the Fermi level are averaged over about 0.1 eV.", "A label such as La1 counts that element's sites, in the structure's order.", "The formation energy is relative to bcc Ba, double hcp La and orthorhombic S₈.", "Our list of phases has no other structure of this formula, so none was compared."], "structure": {"cell": {"a": 8.878, "c": 8.812}, "sites": [["Ba", "2a", 0, 0, 0], ["La", "2c", 0, 0.5, 0.25], ["La", "8g", 0.1272, 0.2509, 0.6275], ["S", "8g", 0.0743, 0.1804, 0.3089], ["S", "8g", 0.0769, 0.3343, 0.9473]], "relaxed_in": "r²SCAN", "before_relaxation": {"source": "a guess, made by putting other elements into another crystal's structure, and relaxing or resizing it with learned potentials", "space_group": "I-4", "cell": {"a": 8.883, "c": 8.814}, "sites": [["Ba", "2a", 0, 0, 0], ["La", "2c", 0, 0.5, 0.25], ["La", "8g", 0.1272, 0.2521, 0.6263], ["S", "8g", 0.0718, 0.1816, 0.3092], ["S", "8g", 0.0783, 0.3334, 0.9461]]}}, "values": {"formation_energy_eV_per_atom": -2.475, "energy_above_hull_meV_per_atom": 27, "cohesive_energy_eV_per_atom": 5.71, "band_gap_eV": 0.0, "states_at_fermi_level_per_eV_per_atom": 0.64, "unenhanced_sommerfeld_coefficient_mJ_per_K2_per_mol_of_atoms": 1.52, "density_g_per_cm3": 5.2, "volume_Å3_per_atom": 24.81, "magnetic_order": "none", "dimensions_of_bonding": 3, "is_polar": false, "nearest_neighbours_Å": {"La–S": 2.91, "Ba–S": 3.08}, "neighbours": {"Ba": "8 S (4 at 3.08 and 4 at 3.23 Å)", "La1": "8 S (4 at 2.96 and 4 at 3.12 Å)", "La2": "8 S at 2.91 to 3.20 Å", "S1": "5 La at 2.91 to 3.20 Å and 1 Ba at 3.23 Å", "S2": "5 La at 2.95 to 3.16 Å and 1 Ba at 3.08 Å"}, "lowest_mixture_of_other_formulas": [{"formula": "BaLa2S4", "space_group": "Pnma", "share_of_atoms": 0.5, "formation_energy_eV_per_atom": -2.512, "structure_is_by_analogy": true}, {"formula": "La2S3", "space_group": "Pnma", "share_of_atoms": 0.357, "formation_energy_eV_per_atom": -2.517, "structure_is_from": "the Materials Project"}, {"formula": "LaS", "space_group": "Fm-3m", "share_of_atoms": 0.143, "formation_energy_eV_per_atom": -2.435, "structure_is_from": "the Materials Project"}], "energy_above_that_mixture_meV_per_atom": 27}, "notes_on_the_results": {"notes": ["Through its 8 S, Ba shares faces with 8 La, edges with 4 La, and corners with 8 La. Through its 8 S, La1 shares faces with 8 La, edges with 4 Ba, and corners with 8 La. Through its 8 S, La2 shares faces with 2 Ba and 6 La, edges with 4 La, and corners with 2 Ba and 6 La.", "The relaxed crystal is itself among the listed phases, one built by analogy with a form of TlLa₅S₈.", "No lower state came from starting with parallel spins.", "Its Fermi level lies about 0.4 eV above a gap of about 2.4 eV, with 1 electron between them for every 14 atoms."]}, "run_times": {"relaxation_and_ground_state": ["The learned potential PET-MAD, first guess at the structure, which DFT may not use (14 atoms): 13 s on 4 vCPUs (AMD EPYC).", "r²SCAN single point, 2 runs (14 atoms): 16 s (96 k-points, light settings) and 18 s (3×3×3 k-mesh, spin-polarised) on 4 vCPUs (AMD EPYC).", "r²SCAN single point, 3 runs (14 atoms): from 9 s to 14 s (both of those: 96 k-points, spin-polarised, light settings) on 16 vCPUs (AMD EPYC), summing to 35 s.", "r²SCAN relaxation (14 atoms, 108 k-points, 5 steps): 14 s on 16 vCPUs (AMD EPYC).", "r²SCAN single point with band energies (14 atoms, 5×5×5 k-mesh, bands at 130 k-points): 22 s on 16 vCPUs (AMD EPYC).", "Together these used 22 vCPU-minutes."]}}